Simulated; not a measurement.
{"formula": "SrCa2BiP", "space_group": "P4/mmm", "property": "refractive index and optical absorption", "method": {"name": "r²SCAN+rVV10 by independent particles, moved to HSE06's gap, without excitons, local fields, phonons or spin–orbit coupling", "program": "dft", "known_error": "In our test on PbTe, whose gap spin–orbit coupling nearly closes, this method falsely made it a solar cell of 28% efficiency."}, "notes": ["If p, d or f levels of Bi form a band edge, spin–orbit coupling mixes them, which can shrink the spread between polarisations.", "The remaining notes are on the crystal's structure and ground state.", "Without spin–orbit coupling, the gap in r²SCAN+rVV10 of a compound of Pb, Bi or Po can be far wider than the real one, as it is in PbTe and Bi₂Te₃.", "With spin–orbit coupling a gap in r²SCAN+rVV10 is usually too narrow, so it needn't be nearer the real one than the gap without."], "caution": "Some of these results are doubtful; see the notes after them.", "values": {"refractive_index_at_long_wavelengths": 3.5, "electronic_permittivity": 12.3, "refractive_index_at_589_nm": 3.63, "refractive_index_at_589_nm_by_polarisation": {"across c": 3.55, "along c": 3.78}, "birefringence_at_long_wavelengths": 0.293, "birefringence_at_589_nm": 0.231, "abbe_number": null, "onset_of_direct_absorption_at_1_per_μm_eV": 0.49, "onset_above_band_gap_eV": 0.11, "onset_of_direct_absorption_at_10_per_μm_eV": 1.36, "direct_absorption_at_589_nm_per_μm": 27, "efficiency_of_an_ideal_solar_cell_0.5_μm_thick_by_direct_absorption_percent": 8.6}, "structure": {"cell": {"a": 5.4, "c": 5.719}, "sites": [["Sr", "1a", 0, 0, 0], ["Ca", "2e", 0, 0.5, 0.5], ["Bi", "1c", 0.5, 0.5, 0], ["P", "1b", 0, 0, 0.5]], "relaxed_in": "r²SCAN+rVV10", "starting_structure": "a calculated one from the Alexandria database"}, "ground_state": {"method": "r²SCAN+rVV10", "program": "dft", "energy_above_hull_meV_per_atom": 103, "magnetic_order": "none"}, "notes_on_the_results": {"notes": ["Spin–orbit coupling takes much of HSE06's gap, so this spectrum, which lacks it, may be far from the real one.", "Every transition is moved up by 0.01 eV, which makes the least direct gap 0.39 eV, as in HSE06. That is also its band gap.", "The transition across r²SCAN+rVV10's least direct gap, at Γ, is allowed: its Kane energy 2|p|²/m is 6.39 eV, as a mean over polarisations (4.4 across c and 10 along c). That is summed over the 3 transitions within about 0.03 eV of the lowest.", "Some polarisation reaches 1 per μm at 0.44 eV, and at 0.63 eV all of them do, a spread of 0.19 eV. By axis, it is first reached at 0.63 eV across c and 0.44 eV along c.", "Up to 7 eV, the mean ε₂, smoothed by 0.1 eV, has peaks of 15 at 2.7 eV and 15 at 3.3 eV.", "Light of 589 nm lies above the direct gap, so the index there is the real part of a complex one, which we haven't tested and which can change fast with the wavelength. The mean index rises by 0.0795 from 656 to 486 nm, for an Abbe number of 33.0, which doesn't count, since the crystal absorbs at or near those wavelengths.", "Sunlight (AM1.5G) offers 67.1 mA/cm² above the band gap of 0.39 eV, of which a film 500 nm thick on a mirror, with no reflection at its front, absorbs 64.3. With only the radiative loss of a perfect absorber with that gap, a film's efficiency would be 8.6%.", "Spin–orbit coupling, which is left out, leaves little or no band gap, and may move the onsets too. A solar cell's efficiency could be far from this one.", "The onsets share the error of HSE06's gap. In our tests on 27 semiconductors to which it gave under 1 eV, HSE06 missed the measured gap by 0.2 eV on average."]}, "run_times": {"this_property": ["HSE06 single point (5 atoms, 5×5×5 k-mesh): 10 s on 16 vCPUs (AMD EPYC).", "r²SCAN+rVV10 single point with independent-particle optics (5 atoms, 192 k-points, 48-point k-mesh for the optics, 70 bands, k·p interpolation between the k-points): 33 s on 4 vCPUs (AMD EPYC).", "r²SCAN+rVV10 single point with independent-particle optics (5 atoms, 192 k-points, 1 k-point for the optics, 23 empty bands): 14 s on 4 vCPUs (AMD EPYC).", "Together these used 5.8 vCPU-minutes."]}}